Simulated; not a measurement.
{"material": "amorphous Si₈₇O₇C₆ at 2.470 g/cm³", "nominal_atomic_percent": {"C": 6.0, "O": 7.0, "Si": 87.0}, "how_its_cells_were_made": "Learned potentials (NEPs) cooled 6 melts of about 100 atoms (starting temperature 2200 to 2400 K) at 4.8 to 21 K/ps, at the stated density. Of several coolings of each, the amorphous one of lowest energy was annealed by the learned potential PET-MAD. The amorphous ones were 3 from NEP89 and 3 from the NEP fitted to PBEsol. VASP, in r²SCAN+rVV10 without spin, then relaxed each glass's atoms at 0 K. Springs hindered gas molecules from forming while it was hot, and O from bonding to C or H. The density is an input. So fast a quench leaves far more dangling bonds than a real film has, and the composition may really crystallise or unmix.", "cell": "Number 3 of 6. One cell's values scatter about the glass's.", "atoms_in_the_cell": {"C": 6, "O": 7, "Si": 87}, "structure": {"method": "A learned potential's quench, last relaxed in r²SCAN+rVV10 by our DFT code.", "cubic_cell_side_angstrom": 12.088, "positions_angstrom": {"C": [[0.27, 9.87, 5.18], [0.43, 6.44, 5.34], [11.24, 8.35, 3.04], [2.09, 8.02, 3.44], [10.44, 11.32, 3.08], [11.5, 9.86, 8.13]], "O": [[1.78, 8.64, 7.18], [11.08, 0.42, 5.64], [9.69, 10.43, 5.89], [1.77, 11.26, 7.35], [11.09, 9.91, 0.59], [0.88, 10.39, 2.41], [10.41, 8.01, 6.06]], "Si": [[9.02, 4.31, 1.82], [9.78, 2.66, 8.28], [4.28, 10.98, 0.65], [2.85, 4.79, 3.61], [9.3, 5.81, 3.6], [1.2, 1.64, 3.67], [2.77, 7.52, 11.16], [11.6, 8.13, 4.95], [8.72, 8.64, 10.66], [0.6, 7.26, 2.49], [10.06, 9.28, 7.07], [5.43, 9.7, 11.18], [3.05, 5.46, 9.99], [4.38, 9.75, 9.07], [9.43, 3.14, 5.16], [7.39, 4.82, 0.23], [6.75, 3.11, 10.82], [10.88, 11.06, 4.92], [4.73, 2.27, 11.43], [0.94, 3.75, 2.86], [10.4, 2.98, 10.5], [3.22, 8.08, 6.52], [5.09, 7.44, 11.6], [5.04, 4.1, 3.57], [9.86, 7.49, 2.16], [2.36, 11.57, 11.56], [8.54, 1.58, 10.86], [8.52, 8.26, 8.38], [3.52, 0.92, 9.96], [0.85, 9.98, 6.95], [0.38, 5.39, 6.99], [1.18, 6.56, 0.41], [5.59, 0.77, 0.85], [3.16, 5.79, 1.48], [5.9, 3.52, 5.63], [6.87, 8.09, 6.8], [3.82, 7.73, 2.68], [0.61, 0.95, 0.31], [7.83, 4.77, 5.65], [7.89, 0.15, 0.55], [8.95, 0.47, 8.77], [11.38, 9.98, 2.19], [4.91, 7.69, 8.01], [7.49, 6.93, 4.83], [10.32, 5.81, 0.57], [11.91, 1.22, 10.22], [5.65, 6.38, 3.46], [11.42, 0.8, 2.42], [7.08, 9.86, 3.4], [5.24, 6.12, 9.65], [7.86, 8.5, 1.63], [8.35, 4.43, 7.86], [4.47, 3.48, 7.45], [7.61, 1.39, 3.67], [7.53, 1.82, 5.93], [3.31, 4.09, 11.93], [3.58, 1.2, 4.12], [10.89, 11.29, 9.35], [6.72, 10.18, 5.8], [9.65, 2.41, 2.92], [4.86, 11.91, 8.05], [1.79, 0.82, 7.21], [6.41, 6.67, 1.26], [5.46, 1.92, 2.84], [8.56, 11.58, 2.74], [2.24, 9.57, 10.15], [7.54, 10.06, 11.95], [9.46, 6.17, 8.9], [2.3, 4.28, 8.1], [3.51, 10.99, 4.16], [11.23, 3.41, 6.6], [10.8, 9.63, 11.07], [4.83, 9.87, 2.61], [0.14, 8.67, 9.5], [11.8, 6.26, 9.15], [7.15, 12.01, 7.3], [1.69, 2.12, 9.1], [1.16, 3.32, 0.49], [0.21, 1.55, 5.74], [6.28, 4.2, 8.87], [3.91, 1.38, 6.49], [4.4, 10.15, 6.06], [11.76, 5.48, 3.83], [8.69, 6.33, 11.07], [2.23, 6.74, 4.82], [1.59, 9.81, 3.8], [11.97, 4.91, 11.3]]}}, "density": {"method": "It's an input.", "g_per_cm3": 2.47}, "pressure": {"method": "The static pressure at that density, in r²SCAN+rVV10 by our DFT code.", "known_error": "It was within 1.5 GPa of VASP's in 19 films. It depends on the quench, and isn't a prediction of a deposited film's stress.", "gpa": 1.5}, "thermal_conductivity": {"method": "Calculated by the harmonic theory of Allen and Feldman, in r²SCAN+rVV10 without spin, by our plane-wave PAW DFT code. That relaxed the cell's atoms again at its volume, to 0.003 eV/Å, and found its force constants by perturbation theory, at 500 eV and the k-point (¼, ¼, ¼). They were interpolated to 4×4×4 wavevectors. The long-ranged forces of the Born charges are left out in this cell, where the filled and empty levels at that k-point, which may be a defect's, lie within 0.5 eV, and the levels there are smeared by 0.05 eV. A mode's diffusivity sums its couplings to the others by the heat flux, and we gave that sum's delta function a Gaussian's standard deviation of 1.2 meV, which is four spacings of the lower half of the modes. The modes have Bose–Einstein statistics, and the structure is frozen at every temperature. Anharmonicity, the long free paths of sound waves, any electrons' heat and a film's interfaces are left out.", "known_error": "It failed its check, and can read far too low. For 17 films of silicon nitride, silicon and carbon at room temperature, it gave a median 0.7 of the measured value, and 0.4 to 1.0 for eight in ten. It told them apart no better than one constant does. Hydrogenated silicon came out at a third of the measured value, and a bulk diamond-like carbon at under a tenth. Three carbon films read 0.8 to 1.5 at room temperature, and 0.4 to 0.9 at 100 K.", "cautions": ["Some of these results are doubtful; see the notes after them."], "at_300_k_w_per_m_k": 0.732, "along_x_y_and_z_at_300_k_w_per_m_k": [0.7, 0.721, 0.777], "by_temperature_w_per_m_k": {"100 K": 0.43, "150 K": 0.571, "200 K": 0.653, "250 K": 0.702, "300 K": 0.732, "400 K": 0.767, "500 K": 0.784, "600 K": 0.794}, "notes_on_the_results": {"cautions": ["In this cell, halving or doubling the Gaussian changes the value at 300 K by 11%.", "In this cell, halving or doubling the Gaussian changes the value at 100 K by 18%."]}}, "run_times": ["r²SCAN+rVV10 relaxation, perturbation theory and Allen–Feldman sums in our DFT code (100 atoms): 692 s on 16 vCPUs (AMD EPYC)."]}